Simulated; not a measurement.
{"formula": "Cu2CdGeTeS3", "space_group": "Cm", "property": "point defect", "of": {"defect": "Cu vacancy"}, "method": {"name": "HSE06 supercell at one k-point, with the atoms held where r²SCAN left them after a search in PBEsol, and corrected for its size", "program": "VASP 6.6.1, with our DFT code for the band gap and the permittivities, and pydefect 0.10.1 for the correction"}, "notes": ["A shallow level's depth isn't the hybrid's own, since the model takes its mass and permittivity from the study in r²SCAN.", "The remaining notes are on the crystal's structure and ground state.", "r²SCAN puts Cu's and Ag's filled d levels too high, so such a compound's gap is typically 0.6 to 1.1 eV too narrow, and can close."], "caution": "Some of these results are doubtful; see the notes after them.", "values": {"host_band_gap_eV": 1.2, "stable_charges": [0, -1], "transition_levels": [{"charges": "0/-1", "above_valence_band_eV": 0.05, "below_conduction_band_eV": 1.15, "kind": "shallow acceptor"}]}, "structure": {"cell": {"a": 8.033, "b": 7.992, "c": 6.672, "beta": 125.58}, "sites": [["Cu", "4b", 0, 0.2234, 0], ["Cd", "2a", 0.4881, 0, 0.4547], ["Ge", "2a", 0.9656, 0, 0.4669], ["Te", "2a", 0.3575, 0, 0.7596], ["S", "2a", 0.8784, 0, 0.7346], ["S", "4b", 0.3474, 0.2754, 0.2073]], "relaxed_in": "r²SCAN", "starting_structure": "a calculated one from the Open Quantum Materials Database"}, "ground_state": {"method": "r²SCAN", "program": "our DFT code", "energy_above_hull_meV_per_atom": 41, "magnetic_order": "none"}, "notes_on_the_results": {"notes": ["Charges from +1 to −1 were calculated, in a supercell of 48 atoms whose images lie 10.4 Å apart. There, at one mean-value k-point, away from Γ, VASP relaxed six defect structures with PBEsol, and then, with r²SCAN, the best at each charge that the defect held. A relaxation stops, often at its first step in the second functional, once it is predicted to gain under 4 meV more in the first or 8 meV in the second, and that gain is counted. One that runs out of steps may have up to 50 meV left. The size correction (after Kumagai and Oba) uses a static permittivity of 11.2 to 11.7 by axis, from our DFT code's perturbation theory with r²SCAN. That functional gives this crystal a direct gap of only 0.50 eV, so the permittivity is a rough one, from a coarse k-mesh that avoids the points of high symmetry.", "VASP then ran HSE06 on two of the defect's structures and on the perfect cell, with the atoms held. Those are the states that were stable in r²SCAN or might become so, and the hybrid hasn't tested any other charge. The valence-band top is the perfect cell's highest level, moved by r²SCAN's step from its k-point to the true top, and the gap of 1.2 eV is HSE06's by our DFT code. These values leave out spin–orbit coupling, which hardly changes the ground state's gap.", "As the Fermi level rises through the gap, the defect's charge goes from 0 to −1. (0/−1) is shallow: no deeper state of its hole was found, and a hydrogen-like model with a calculated band mass of 0.5 free-electron masses binds it by roughly 0.052 eV. No positive state was found to be stable in the gap.", "Counting from the valence-band top, the study from r²SCAN's energies, in the same gap, has (0/−1) shallow, about 0.052 eV from the valence-band top by a hydrogen-like model.", "At a charge of −1, its 3 nearest S (at first 2.29 to 2.32 Å away) move about 0.05 Å outwards, and its nearest Te (at first 2.58 Å away) moves about 0.3 Å inwards.", "In HSE06 some of the charge is in a band at a charge of 0, so that state is left out.", "These further numbers aren't settled. A state at a charge of 0 isn't counted, since some of the charge is in a band. If it is counted, then by HSE06's own states, at 0 and −1, (0/−1) lies 0.07 eV above the valence-band top. The energy of so spread a hole depends on the cell. At its one k-point, the perfect crystal's highest filled level lies 0.17 eV below the valence-band top, and the hole gains up to 0.13 eV by exchange with itself."], "on_the_method": {"known_error": "This sort of defect wasn't checked systematically, but donors' levels deeper than 0.1 eV were 0.3 eV from measured ones on average, and anion vacancies' 0.5 eV."}}, "run_times": {"this_property": ["Our DFT code, r²SCAN single point (8 atoms, 60 k-points): 6 s on 4 vCPUs (AMD EPYC).", "Our DFT code, HSE06 single point with band energies (8 atoms, 80 k-points, bands at 1 k-point): 44 s on 16 vCPUs (AMD EPYC).", "Our DFT code, r²SCAN single point with band energies (8 atoms, 5×5×5 k-mesh, bands at 4 k-points): 11 s on 4 vCPUs (AMD EPYC).", "Our DFT code, r²SCAN DFPT permittivity and Born charges with their ground state (8 atoms, 48 k-points): 69 s on 16 vCPUs (AMD EPYC).", "Our DFT code, r²SCAN DFPT Γ-point phonons with their ground state (8 atoms, 48 k-points): 9.9 min on 16 vCPUs (AMD EPYC).", "pydefect, finite-size charge corrections, 6 runs: 1 to 2 s each on 4 vCPUs, summing to 10 s.", "Its runs, timed or not, include those on the perfect crystal, and the semilocal search for the defect's structures."]}}